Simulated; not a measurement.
{"formula": "MnGe2Cl6", "space_group": "C2/m", "property": "effective masses", "method": {"name": "r²SCAN+U+rVV10 without spin–orbit coupling or phonons, as the bare bands' conductivity masses, averaged over each edge's carriers at 300 K", "program": "The DFT code and BoltzTraP2 26.3.1", "known_error": "We have no test on magnets, whose masses depend strongly on the functional and the U."}, "notes": ["A carrier's mass is the harmonic mean over directions.", "The distance to the next band is the least at one k-point, among the states within 0.1 eV of the edge.", "The masses are averaged over magnetic domains.", "The moments are held in their order, which a real crystal may have lost at 300 K. Another order, even of nearly the same energy, can halve or double a heavy mass.", "These masses can depend strongly on the U, and with the same U two codes differed by a quarter in one of our tests. Real carriers in such a crystal may hop as small polarons, which are left out.", "The remaining notes are on the crystal's structure and ground state.", "In our tests on five chlorides and bromides, the gap in r²SCAN with a U was up to 1.5 eV too narrow.", "r²SCAN+U+rVV10 can choose the wrong magnetic order, or give one to a crystal that really has none."], "caution": "The crystal's structure or ground state is in some doubt; see the notes after the results.", "structure": {"cell": {"a": 13.597, "b": 3.792, "c": 8.187, "beta": 86.94}, "sites": [["Mn", "2a", 0, 0, 0], ["Ge", "4i", 0.3822, 0, 0.6471], ["Cl", "4i", -0.034, 0, 0.296], ["Cl", "4i", 0.2388, 0, 0.3227], ["Cl", "4i", 0.375, 0, 0.9487]], "relaxed_in": "r²SCAN+U+rVV10 (U = 1.7 eV on Mn)", "starting_structure": "a calculated one from the Alexandria database"}, "values": {"electron_mass_mₑ": 0.67, "electron_masses_by_direction_mₑ": {"along b": 0.34, "at 21° from the normal to the ab plane": 1.2, "at 9° from [101]": 1.4}, "electron_density_of_states_mass_mₑ": 0.79, "effective_density_of_conduction_states_at_300_K_per_cm3": 1.8e+19, "distance_to_the_next_conduction_band_of_its_spin_eV": 0.53, "hole_mass_mₑ": 2.7, "hole_masses_by_direction_mₑ": {"along b": 2.0, "at 28° from the normal to the ab plane": 2.3, "at 2° from [101]": 5.9}, "hole_density_of_states_mass_mₑ": 4.3, "effective_density_of_valence_states_at_300_K_per_cm3": 2.3e+20, "distance_to_the_next_valence_band_of_its_spin_eV": 0.04}, "ground_state": {"method": "r²SCAN+U+rVV10", "program": "dft", "energy_above_hull_meV_per_atom": 37, "magnetic_order": "antiferromagnetic"}, "notes_on_the_results": {"notes": ["The magnetic cell is twice as large as the crystal's primitive cell. That folds the bands, so the next band can be the same one, brought from another wavevector.", "The remaining notes are on the crystal's structure and ground state.", "The crystal's relaxation moved far from the starting structure."]}, "run_times": {"this_property": ["r²SCAN+U+rVV10 single point with band energies, 5 runs (18 atoms, 120 k-points, spin-polarised): from 31 s (bands at 71 k-points) to 1.9 min (bands at 289 k-points) on 16 vCPUs, summing to 5.1 min.", "BoltzTraP2, band interpolation and Boltzmann transport (18 atoms, 12 bands, 587 irreducible k-points): 6 s on 4 vCPUs (AMD EPYC).", "Together these used 82 vCPU-minutes."]}}